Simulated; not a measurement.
{"property": "adsorption energy", "adsorbate": "EtNH2", "adsorbate_name": "ethylamine", "adsorbate_formula": "C2H7N", "surface": "a free monolayer of MoS₂", "series": ["Adsorption of ammonia and the primary amines, RNH2, on a free monolayer of MoS₂, changing the group R", "Adsorption of ethyl compounds, EtX, on a free monolayer of MoS₂, changing the head group X"], "definition": "The energy of the slab with one adsorbate, less those of the relaxed clean slab and the free adsorbate, so that a negative one means binding. It has no zero-point, thermal or spin–orbit term.", "method": "Plane-wave PAW DFT, with a dipole correction and Gaussian smearing of 0.01 eV, extrapolated to none. r²SCAN+rVV10 relaxed the slabs at a cutoff of 570 eV with a shifted 2×2 mesh. rev-vdW-DF2, RPBE-D3, HSE06-D3 and ωB97M-V are self-consistent single points on those structures, at 510 eV (570 for ωB97M-V). D3 is the dftd3 library's, with zero damping for RPBE and Becke–Johnson damping for HSE06. The free adsorbate is in a box, at Γ, relaxed from a conformer that the learned potential OrbMol chose. The DFT code's cutoffs are the middle of a smooth edge, and its single points have its search for lower electronic states. The slab's runs have no spin, and that with the adsorbate was tested for a magnetic state.", "slab": "The sheet has the bulk crystal's lattice, and one atom is held so that it can't drift. Its cell has 32 S and 16 Mo, and one adsorbate on one side, which is 0.72 per nm².", "search": "The learned potential PET-MAD with D3 proposed poses from 80 starts and 48 further moves. DFT took a few steps in 10 trials, and went on to relax 4. The search was for the whole molecule, and didn't look for its reactions, whose products may lie much lower. Starts were put in contact, so a barrier may lie between the gas and a structure here.", "known_errors": "Against 9 measured energies of hydrocarbons, N₂ and CO on graphite or graphene, r²SCAN+rVV10 passed our check. It missed them by 0.01 eV on average (3% of their mean), and changes between like cases by 0.02 eV (7%). The other methods' errors in the energies were 6% in rev-vdW-DF2 and 6% in RPBE-D3. No other layered crystal was checked, so this case counts as unchecked. In 76 adsorptions of molecules on silicon and, less often, its oxide and nitride, mostly weak ones, the mean differences from our values corrected to CCSD(T) were 8% (0.05 eV) for r²SCAN+rVV10, 10% for rev-vdW-DF2, 12% for ωB97M-V, 15% for RPBE-D3 and 17% for HSE06-D3. In 70 random cases, two searches that were at least as thorough as this one differed by over 0.05 eV in five (by up to 1.2 eV, or about 50%), and in a sixth only one of them found a minimum with the molecule whole. So a lower structure is missed in a few per cent or more. In 25 cases, 1.3 to 2 times the area moved the energy by 0.02 eV on average (1%), and 0.19 at most. In 27 cases on nine crystalline faces, a slab half as thick again moved it by 0.01 eV on average (1%) and 0.08 at most, but on rutile TiO₂(110) the thickness moved it by up to 0.3 eV (12%).", "adsorption_energy_eV": {"r²SCAN+rVV10": -0.32, "rev-vdW-DF2": -0.32, "RPBE-D3": -0.33, "HSE06-D3": -0.4, "ωB97M-V": -0.35}, "agreement": "The 5 functionals agree on the sign. They span 0.08 eV, or 25% of r²SCAN+rVV10's value.", "in_r²SCAN+rVV10": {"geometry": {"about": "A bond here is a distance within 0.4 Å of the sum of two covalent radii, or 0.3 Å with H.", "binding": "No atom of it is within bonding distance of the surface, and it has no ordinary hydrogen bond.", "pair_that_comes_nearest_to_a_bond_ang": {"adsorbate N to surface S": 3.2}, "height_of_its_lowest_N_over_the_outermost_S_ang": 2.73, "largest_move_in_the_slab_but_for_H_ang": {"S": 0.01}, "shortest_distance_to_its_periodic_images_ang": 8.82}, "parts_of_the_energy_eV": {"straining_the_slab": 0.0, "straining_the_adsorbate": 0.0, "joining_the_two_in_those_shapes": -0.32}, "rVV10's_term_within_the_whole_eV": -0.21, "bader_charges_e": {"net_on_the_adsorbate's_atoms": 0.04}, "dipole_of_the_free_adsorbate_debye": 1.26, "shift_of_the_vacuum_level_on_adsorption_eV": -0.42, "structure": {"about": "In Å, from the slab's nearest atom, with z along the outward normal.", "cell_ang": [[12.693, 0.0, 0.0], [-6.346, 10.992, 0.0], [0.0, 0.0, 24.0]], "adsorbate": ["C -0.81 -1.21 3.52", "C 0.51 -1.94 3.39", "N 1.50 -1.09 2.73", "H -1.18 -0.91 2.54", "H -1.56 -1.85 3.99", "H -0.70 -0.32 4.13", "H 0.84 -2.29 4.39", "H 0.38 -2.84 2.78", "H 2.41 -1.54 2.71", "H 1.62 -0.22 3.24"], "nearest_atoms_of_the_slab": ["S 0.00 0.00 0.00", "S 1.59 -2.76 0.00", "S -1.58 -2.75 0.01", "S 3.18 0.00 0.00", "S -3.17 0.00 0.00", "S 4.76 -2.75 0.01", "S 0.01 -5.50 0.00", "Mo 3.18 -1.84 -1.55", "Mo 0.01 -1.83 -1.55", "S 1.59 2.74 0.01"]}}, "orbital_levels_from_the_vacuum_eV": {"about": "A thin slab's edges differ from a thick crystal's, and may be those of either face. An empty level within 1.2 eV of the vacuum is left out.", "r²SCAN+rVV10": {"clean_slab_over_the_whole_zone": {"highest_filled": -6.16, "lowest_empty": -4.4}, "free_adsorbate": {"highest_filled": -5.68}, "clean_slab_on_the_mesh": {"highest_filled": -6.19, "lowest_empty": -4.34}, "with_the_adsorbate_on_the_mesh": {"highest_filled": -5.66, "lowest_empty": -3.92, "shares_of_those_on_the_adsorbate": [0.43, 0.0]}}, "HSE06": {"clean_slab_over_the_whole_zone": {"highest_filled": -6.38, "lowest_empty": -4.23}, "free_adsorbate": {"highest_filled": -6.49}, "clean_slab_on_the_mesh": {"highest_filled": -6.44, "lowest_empty": -4.16}, "with_the_adsorbate_on_the_mesh": {"highest_filled": -6.03, "lowest_empty": -3.77, "shares_of_those_on_the_adsorbate": [0.08, 0.0]}}}, "runs_below": "They are those on the slab with its adsorbate, and any that ran out of memory. The references' had like inputs, and are left out with their warnings. The first steps were stopped after six on purpose, which the DFT code can call a failure.", "run_times": ["search for poses with the learned potential PET-MAD-S 1.6.0 and D3 (58 atoms): 615 s on 16 vCPUs (AMD EPYC).", "r²SCAN+rVV10 first steps from several poses in the DFT code, 3 runs (58 atoms): 263 to 974 s each on 8 vCPUs (AMD EPYC, Intel Xeon).", "r²SCAN+rVV10 relaxation, 4 runs (58 atoms): 45 to 59 s each on 8 vCPUs (AMD EPYC).", "r²SCAN+rVV10 single point, 2 runs (58 atoms): 558 to 577 s each on 8 vCPUs (AMD EPYC).", "rev-vdW-DF2 and RPBE single points (58 atoms): 71 s on 8 vCPUs (Intel Xeon).", "HSE06 single point (58 atoms): 708 s on 8 vCPUs (AMD EPYC).", "run in the DFT code that needed more memory: 915 s on 8 vCPUs (AMD EPYC).", "ωB97M-V single point (58 atoms): 2,598 s on 16 vCPUs (Intel Xeon)."]}